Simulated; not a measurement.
{"property": "core-level binding energies and their shifts (XPS)", "surface": "bare AlN(10-10)", "species": "H2O (water), after a reaction on the surface. It is split into OH (bonded to the surface's Al) and H (bonded to the surface's N). Within the adsorbate 1 O–H bond opened.", "structure_from": "r²SCAN+rVV10 in our DFT code relaxed it, after a search with a learned potential. That search was for the whole adsorbate and met this product on the way, so other products may lie lower, and the barrier to it wasn't calculated. In that functional it lies at -3.17 eV from the clean slab and the free adsorbate.", "series": ["Core levels of the products of the adsorption of the hydrides of C, N, O and F on bare AlN(10-10), changing the element", "Core levels of the products of the adsorption of water and the alcohols, ROH, on bare AlN(10-10), changing the group R", "Core levels of the products of the adsorption of oxidants on bare AlN(10-10), changing the oxidant", "Core levels of the products of the adsorption of H2O on the bare nonpolar faces of hexagonal semiconductors, changing the compound", "Core levels of the products of the adsorption of H2O on AlN(10-10), changing how the surface is ended"], "slab": "The slab was cut from the bulk crystal, with 4 bilayers and a bare, relaxed back. The lowest 2 are held. Here its cell has 48 Al, 48 N, O and 2 H in all, on 0.93 nm², which makes 1.08 of the added species per nm².", "definition": "A binding energy is the energy that takes one electron out of that atom's core shell, with the other electrons relaxed and the nuclei held, as in the main line of an X-ray photoelectron spectrum (XPS). It counts from the clean face's vacuum level, with the substrate's own lines held where they are on the clean face, as spectra are aligned in practice. A measured spectrum counts from the sample's Fermi level, and so lies several eV lower, so it's the distances between the lines here, the substrate's included, that compare with one. A shift is this line less the other, so that a positive one is a higher binding energy. Its initial-state part is the change in the depth of the shell's Kohn–Sham level without a hole, and its final-state part is the rest, which is negative where the hole is better screened. Satellites, multiplets and vibrations are left out.", "method": "Plane-wave PAW DFT in VASP 6.6.1, in r²SCAN, HSE06 and PBEsol, all on that one structure, with a cutoff of 450 eV, real-space projectors, Gaussian smearing of 0.05 eV, the Γ point, and the Coulomb kernel cut off across the vacuum. The PAW files are Al_GW, N_GW, O and H. Each energy is the difference of two self-consistent total energies, with and without the hole (ΔSCF). The hole is spherical and has no spin, and the rest of the core is frozen. The runs have no spin. The electron leaves the slab. Our own classical correction turns the thin slab, with a hole in every cell, into a thick solid with one hole. It treats the hole as a charge in a layered dielectric (after Komsa and Pasquarello, Phys. Rev. Lett. 110, 095505, 2013), whose permittivity is the slab's own answer to a field in r²SCAN. With a hole the bands' fillings are held, with few or no empty bands, so VASP's warnings of too few bands and of their order are expected. The energy is minimised until a step gains under 3 meV, or for at most 16 steps (twice, if those still gain over 30), in PBEsol from the ground state's orbitals, and then in each other functional from the last one's. That aims at the state which grows out of the ground state, though where the hole pulls an empty level down, electrons can drift into it. Charges are Bader's, from critic2, and count the hole's own. They're only a rough guide to a shift, since a hole makes its atom's basin swell, and the border between two atoms of one element moves easily. So a species' gain of Bader electrons overstates what the hole draws from the slab, most of all where its atom is bonded to the surface. A bond here is a distance within about 0.4 Å of the sum of two covalent radii.", "scale": "The calculation gives only differences, so each functional is made to match one measured line of each element, which no shift depends on: O 1s at 539.9 eV in H2O gas (as given by Ozaki et al., 2016); Al 2p3/2 at 72.7 eV from the Fermi level in aluminium (as given by Preobrajenski et al., 2021), with HSE06 made to match r²SCAN on AlCl3 gas instead; N 1s at 405.52 eV in NH3 gas (as given by Jana and Herbert, 2023). ", "known_errors": "Our lab check was on OH, water and small molecules on oxides, half of them on TiO₂. r²SCAN missed 14 measured shifts between two lines of one element in one sample by 0.30 eV on average, or 11% of their mean size (HSE06 by 0.31 eV and PBEsol by 0.29 eV), and by 1.1 at most, and had the right sign in 14 of the 14 of 0.2 eV or more. It missed 4 distances between lines of unlike elements by 0.34 eV on average, or 0.16% (HSE06 by 0.26 eV and PBEsol by 0.53 eV), and by 0.5 at most. That met our own marks. It had no case like this one, with such a species on this sort of substrate, so these values' errors may be larger. The scale of Al is set in a metallic crystal, and carries over to other materials less well. On such scales r²SCAN's binding energies of gases were off from measurements by -0.1 to +0.1 eV for Sn, -1.2 to -0.3 eV for Ti, -1.1 to -0.3 eV for Cr, +0.3 to +0.4 eV for Fe and +0.2 to +0.9 eV for Co (at most 0.3%), and no other element was tested. A distance between such a line and another element's has that error too, and shifts between like compounds should be surer. On the molecules by which we chose the PAW files, r²SCAN's shifts differed on average from those of all-electron PySCF, whose whole core relaxes, by 0.03 eV for O (2%; 8 molecules; 0.05 eV in the final-state part alone), 0.15 eV for Al (6%; 6 molecules; 0.09 eV in the final-state part alone) and 0.04 eV for N (1%; 8 molecules; 0.02 eV in the final-state part alone). In tests on a few insulators and semiconductors, a line moved by 0.03 eV on average and 0.16 at most with the holes twice as far apart, at the same coverage (21 holes, in PBEsol); by 0.03 eV on average and 0.10 at most with a thicker slab (9 holes, in PBEsol); by 0.01 eV on average and 0.08 at most with a finer k-mesh (15 holes, in PBEsol); by 0.03 eV on average and 0.13 at most with a cutoff of 600 eV and exact projectors (9 holes, in r²SCAN). Between our thin slabs of one compound, the distance of the substrate's own lines from each other varies by up to about 0.4 eV (0.7 in SrTiO₃). No shift of a surface species from a free molecule was checked against measurements, and such a one also has the error of the face's vacuum level. The lines are for this coverage, and include the field of the species in the other cells. In three PBEsol tests outside metals, a quarter of the coverage moved a line by 0.14 to 0.37 eV, or 14 to 27% of the species' change to the vacuum level. A line also depends on its structure: bonds 0.02 Å shorter moved one molecule's Hf 4f by 0.22 eV.", "substrate": {"about": "Its own lines are of a hole on one atom near the clean slab's middle, which is only 4 Å under its outermost atoms, moved by their initial-state shifts to the mean of that element's atoms there.", "binding_energy_eV": {"Al 2p3/2": {"r²SCAN": 77.53, "HSE06": 77.4, "PBEsol": 77.48}, "N 1s": {"r²SCAN": 401.11, "HSE06": 401.12, "PBEsol": 401.35}}, "electronic_permittivity_in_the_slab's_middle_in_r²SCAN": 4.4, "change_of_the_vacuum_level_from_the_clean_face's_in_r²SCAN_eV": 0.32}, "lines": [{"line": "O 1s", "atom": "O1", "which_is": "O in OH, bonded to H, and to Al of the surface", "atoms_like_it_with_itself": 1, "bond_lengths_ang": {"H": [0.96], "surface Al": [1.72]}, "height_over_the_clean_face's_outermost_heavy_atom_ang": 1.8, "binding_energy_eV": {"r²SCAN": 535.62, "HSE06": 535.54, "PBEsol": 535.69}, "shifts": [{"from": "free H2O's O bonded to 2 H", "eV": {"r²SCAN": -4.28, "HSE06": -4.36, "PBEsol": -4.21}, "initial-state_part_in_r²SCAN_eV": -1.6, "final-state_part_in_r²SCAN_eV": -2.68}], "in_r²SCAN": {"bader_charge_without_and_with_the_hole_e": [-1.47, -0.84], "species'_gain_of_bader_electrons_with_the_hole": 0.17, "correction_for_the_hole's_images_already_included_eV": 3.59}}, {"line": "Al 2p3/2", "atom": "Al2", "which_is": "surface Al bonded to 3 N, and to O of the species", "atoms_like_it_with_itself": 1, "bond_lengths_ang": {"N": [1.89, 1.89, 1.91], "species O": [1.72]}, "height_over_the_clean_face's_outermost_heavy_atom_ang": 0.1, "binding_energy_eV": {"r²SCAN": 77.83, "HSE06": 77.72, "PBEsol": 77.76}, "shifts": [{"from": "the substrate's own line", "eV": {"r²SCAN": 0.3, "HSE06": 0.32, "PBEsol": 0.28}, "initial-state_part_in_r²SCAN_eV": -0.14, "final-state_part_in_r²SCAN_eV": 0.44}], "in_r²SCAN": {"bader_charge_without_and_with_the_hole_e": [2.43, 2.78], "correction_for_the_hole's_images_already_included_eV": 3.29}}, {"line": "N 1s", "atom": "N3", "which_is": "surface N bonded to H and 3 Al", "atoms_like_it_with_itself": 1, "bond_lengths_ang": {"H": [1.02], "Al": [1.88, 1.88, 1.91]}, "height_over_the_clean_face's_outermost_heavy_atom_ang": 0.0, "binding_energy_eV": {"r²SCAN": 402.26, "HSE06": 402.25, "PBEsol": 402.42}, "shifts": [{"from": "the substrate's own line", "eV": {"r²SCAN": 1.15, "HSE06": 1.13, "PBEsol": 1.06}, "initial-state_part_in_r²SCAN_eV": 0.34, "final-state_part_in_r²SCAN_eV": 0.81}], "in_r²SCAN": {"bader_charge_without_and_with_the_hole_e": [-2.03, -1.59], "correction_for_the_hole's_images_already_included_eV": 3.25}}], "agreement_of_the_functionals": {"shifts_whose_sign_they_agree_on": 3, "shifts_whose_sign_they_disagree_on": 0, "their_mean_span": "0.09 eV, or 5% of the shifts' mean size"}, "clean_face's_top_atoms'_binding_energies_in_r²SCAN_eV": ["N bonded to 3 Al, 0.0 Å deep: 400.17", "Al bonded to 3 N, 0.2 Å deep: 78.31", "Al bonded to 4 N, 0.8 Å deep: 77.14", "N bonded to 4 Al, 0.8 Å deep: 401.69"], "structure": {"about": "In Å, with z along the outward normal. The atoms with lines are numbered, and the rest of the species and the slab's nearest atoms follow.", "cell_ang": [[10.556, 0.0, 0.0], [-4.685, 8.773, 0.0], [0.0, 0.0, 21.0]], "atoms": ["O1 0.00 0.00 0.00", "Al2 -0.16 0.30 -1.69", "N3 -1.06 1.98 -1.78", "H 0.44 -0.82 0.25", "H -1.17 2.20 -0.78", "Al -2.74 1.76 -2.59", "Al 0.06 3.25 -2.59", "N -1.26 -0.91 -2.64", "N 1.46 0.54 -2.64", "N 1.27 -2.38 -1.80", "Al -0.39 -2.59 -2.55", "Al 2.36 -1.12 -2.55", "N 1.09 -5.33 -2.62", "N 3.82 -3.87 -2.62", "N -2.43 1.29 -4.42", "N 0.28 2.74 -4.42", "Al 2.49 1.89 -1.97", "Al -2.95 -1.01 -1.97", "N 1.67 3.45 -1.77", "N -3.80 0.53 -1.78", "Al -1.53 -0.39 -4.44", "Al 1.17 1.06 -4.44", "Al 2.09 -3.91 -2.02", "Al -1.35 2.53 -5.30"]}, "run_times": ["the ground state of a slab in VASP, in PBEsol and then r²SCAN and then HSE06, with its answer to a field (99 atoms): 662 s on 16 vCPUs (Intel Xeon).", "a core hole of a slab in VASP, in PBEsol and then r²SCAN and then HSE06, 3 runs (99 atoms): 245 to 399 s each on 16 vCPUs (AMD EPYC, Intel Xeon)."]}